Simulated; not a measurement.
{"what": "Modifying a surface, as before an etch: O replaced by S, on bare rutile TiO₂(110)", "coverage": "6 exchanges in the cell, which is 5.2 per nm², or 1 for each (1×1) cell of the unreconstructed face", "series": "The coverage changes, through 1, 2, 3, 4, 6 and 9 in the cell.", "method": "Plane-wave PAW DFT in our DFT code, with a smooth cutoff centred on 570 eV, a Γ-centred 2×2 mesh, a dipole correction, and Gaussian smearing of 0.02 eV, extrapolated to zero. Slabs and gases were relaxed in r²SCAN+rVV10. RPBE, rev-vdW-DF2 and HSE06 are single points on the r²SCAN+rVV10 structures and lattice, and of those only rev-vdW-DF2 has dispersion. The cell keeps the untreated lattice, so a modified layer can be strained. Energies have no zero-point, thermal or spin–orbit terms, and none is a barrier. Each slab's energy had a search for lower electronic states, spin-polarised ones included (a lighter one in HSE06). Each gas is the lowest of a few shapes, in each functional's own lowest spin, which needn't be the measured ground state.", "starting_surface": "Ti₃₆H₁₂O₇₈, over 114.8 Å². The slab was cut from the bulk crystal, with 3 trilayers, of which the lowest is held. Its back has split water, which stands in for the crystal below. Binding on this face swings with the number of layers. On the bare slab, split water is bound about 0.1 eV (8%) more strongly than the mean for six and seven layers, and NH₃ within 2% of it. The slab's highest filled level lies in its lower half, about 0.3 eV inside the upper half's gap.", "search": "Basin hopping with short anneals, on the learned potentials PET-MAD-XS and PET-MAD-S (1.6), which have no spin, tried 11,667 structures, with the added atoms on the surface, in its bonds and beneath it. The surface's own atoms could move, but none was added or lost beyond the exchange, which fixes only the net composition. A structure didn't count if a molecule had come off, if two like added atoms had bonded, if one lay among the held atoms, or if it stood over 6 Å above the starting top. DFT calculated 16 of them and relaxed 14, with PET-MAD-S choosing the optimiser's steps. The lowest in this cell needn't be the real surface's form, nor one that it can reach.", "known_errors": "This surface's values haven't been checked against measurements. On elemental metals, r²SCAN+rVV10 overbound 14 measured adatoms by a mean 12% of their bonds (0.41 eV), and RPBE erred by 5%. Against nine measured enthalpies of reactions among main-group gases, the bare electronic energies were off by a mean 2% (0.16 eV) in r²SCAN+rVV10, 8% in RPBE, 5% in rev-vdW-DF2 and 2% in HSE06. Against four of tungsten's fluorides, which also lack spin–orbit coupling, r²SCAN+rVV10 overbound by a mean 7% (0.9 eV). Removal energies haven't been checked against measurements, and aren't etch rates. They can jump by several eV between coverages, with how well the hole heals. Of about 1,600 whose remaining atoms another calculation also reached, a fifth were over 10% lower with the rest in its lowest known form. RPBE's removal energies can be far below the others'. In one test each on Si, TiN and HfO₂, relaxing the slabs in RPBE at its own volume raised them by 1, 5 and 19% (up to 0.65 eV), which closed under a fifth of that difference. A second search, twice as hard and from another seed, ended over 0.05 eV a cell above or below the first in 3 of 78 plain overlayers, and in 33 of 76 rebuilt layers. Those 33 differed by a median 3% of the mean reaction energy (0.04 eV), and four by over 10%. On the same structures and one k-point, VASP differed from our DFT code by a mean 0.7% in both 173 reaction energies (0.01 eV) and 100 removal energies (0.03 eV).", "lowest_structure_in_r²SCAN+rVV10": "The added atoms lie on the surface, and break none of its back bonds.", "reaction_energies_eV (negative is downhill)": [{"reaction": "O(surface) + H₂S(g) → S(surface) + H₂O(g)", "mean_from_the_starting_surface": {"r²SCAN+rVV10": 0.66, "RPBE": 0.86, "rev-vdW-DF2": 0.63, "HSE06": 0.68}, "methods_on_its_sign": "they agree", "mean_from_4_to_6_in_the_cell": {"r²SCAN+rVV10": 0.75, "RPBE": 0.98, "rev-vdW-DF2": 0.74, "HSE06": 0.79}}, {"reaction": "O(surface) + 1/2 S₂(g) → S(surface) + 1/2 O₂(g)", "mean_from_the_starting_surface": {"r²SCAN+rVV10": 2.32, "RPBE": 2.45, "rev-vdW-DF2": 2.29, "HSE06": 2.36}, "methods_on_its_sign": "they agree"}], "the_modified_layer": {"about": "All in r²SCAN+rVV10, as means over each group. For the surface's own atoms, two numbers are the values before and after the modification. Bonds are judged by distance. A back bond joins two of the starting surface's atoms, other than H and terminal groups, and counts as broken once it's 25% longer or another atom has gone into it. ICOHP (more negative for a stronger covalent bond, and not a bond energy) and the bond order ICOBI come from our DFT code's own, still provisional projection, and compare only between bonds of the same elements. Bader's charges are left out where their basins are in doubt. Löwdin's depend on the projection, and show only trends.", "added_atoms": [{"atoms": "6 S, bonded to 3 Ti", "height_over_those_Å": 1.39, "Bader_charge_e": -0.94, "Löwdin_charge_e": -0.42, "S–Ti": {"length_Å": 2.438, "range_Å": [2.33, 2.54], "ICOHP_eV": -3.17, "ICOBI": 0.66}}], "lowest_and_highest_added_atom_over_the_starting_top_Å": [-0.22, 0.39], "mean_distance_to_the_nearest_like_added_atom_Å": {"S": 3.16}, "the_surface's_atoms": [{"atoms": "4 Ti, bonded to 1 S of the added atoms", "rise_Å": -0.11, "Bader_charge_e": [2.33, 2.23], "change_of_Löwdin_charge_e": -0.14, "back_bonds_an_atom": {"before": 5.5, "kept": 4.5, "lost_in_the_exchange": 1.0}, "kept_back_bonds": {"to": "O", "length_Å": [1.963, 1.927], "ICOHP_eV": [-4.24, -4.51], "ICOBI": [0.633, 0.661]}}, {"atoms": "4 Ti, bonded to 2 S of the added atoms", "rise_Å": 0.03, "Bader_charge_e": [2.33, 2.18], "change_of_Löwdin_charge_e": -0.2, "back_bonds_an_atom": {"before": 5.5, "kept": 4.0, "lost_in_the_exchange": 1.5}, "kept_back_bonds": {"to": "O", "length_Å": [1.956, 1.949], "ICOHP_eV": [-4.33, -4.21], "ICOBI": [0.654, 0.626]}}, {"atoms": "2 Ti, bonded to 3 S of the added atoms", "rise_Å": -0.06, "Bader_charge_e": [2.33, 2.12], "change_of_Löwdin_charge_e": -0.27, "back_bonds_an_atom": {"before": 5.5, "kept": 3.0, "lost_in_the_exchange": 2.5}, "kept_back_bonds": {"to": "O", "length_Å": [1.982, 1.92], "ICOHP_eV": [-4.03, -4.52], "ICOBI": [0.597, 0.686]}}], "broken_back_bonds_in_the_cell": 0}, "levels_eV": {"about": "The edges are the highest filled and lowest empty levels on the mesh, from the vacuum over the top face. The whole slab's are often states of its untreated back, so the upper half's take only levels with a third or more of their weight above about the starting slab's middle, and can jump by 1 eV or more as a level crosses that share. They are a thin slab's, which may be surface states, and aren't the bulk's ionisation energy or electron affinity.", "edges": {"r²SCAN+rVV10": {"before": {"whole_slab": [-7.53, -5.29], "upper_half": [-7.93, -5.29]}, "after": {"whole_slab": [-6.97, -5.73], "upper_half": [-6.97, -5.61]}}, "HSE06": {"before": {"whole_slab": [-8.27, -4.87], "upper_half": [-8.65, -4.87]}, "after": {"whole_slab": [-7.38, -5.32], "upper_half": [-7.38, -5.19]}}}, "rise_of_the_vacuum_level_over_the_held_atoms'_potential": {"r²SCAN+rVV10": 0.5, "RPBE": 0.52, "rev-vdW-DF2": 0.4, "HSE06": 0.5}}, "other_structures": {"others_that_r²SCAN+rVV10_relaxed_to_within_0.01_to_0.2_eV_a_cell": 5, "some_with_other_sites_or_bonds (which needn't be the next lowest)": [{"r²SCAN+rVV10_energy_above_this_one_eV_a_cell": 0.23, "added_atoms": "4 S bonded to 3 Ti; 1 S bonded to 2 Ti; 1 S bonded to 4 Ti, with at least one of those over 0.6 Å above it. Broken bonds of the surface's own: 0."}]}, "structure": {"about": "Relaxed in r²SCAN+rVV10, in Cartesian Å, and without its 84 deepest atoms.", "cell": [[10.972, 0.0, 0.0], [3.312, 10.46, 0.0], [0.0, 0.0, 30.0]], "added": ["S 7.12 0.23 12.47", "S 3.39 5.29 12.45", "S 5.81 7.14 12.44", "S 6.46 3.58 12.00", "S 11.30 7.08 11.95", "S 2.84 8.72 11.86"], "others": ["O 11.39 4.30 12.07", "O 9.11 2.62 12.03", "O 7.61 9.68 12.02", "O 4.23 1.75 11.03", "O 8.89 5.23 11.02", "O 5.24 10.37 10.98", "Ti 12.53 5.14 10.97", "Ti 10.11 3.67 10.95", "Ti 6.44 8.85 10.94", "Ti 7.96 1.86 10.88", "Ti 11.54 9.20 10.86", "Ti 5.35 0.13 10.84", "O 11.44 1.93 10.82", "Ti 6.97 5.61 10.80", "Ti 4.44 3.75 10.79", "Ti 4.05 6.92 10.68", "Ti 11.00 0.15 10.58", "Ti 9.46 7.02 10.50", "Ti 2.38 1.70 10.50", "O 2.57 3.56 10.49", "O 9.13 0.37 10.48", "O 7.66 7.35 10.46", "O 9.76 8.91 10.41", "O 5.18 5.40 10.21", "O 2.67 6.26 9.61", "O 6.58 1.10 9.57", "O 5.10 8.00 9.56", "O 11.29 4.54 9.52", "O 8.94 2.81 9.51", "O 7.50 9.79 9.48", "O 11.91 8.75 8.89", "O 4.75 3.40 8.84", "O 7.23 5.23 8.83", "O 3.42 10.38 8.78", "O 9.68 6.82 8.74", "O 2.43 1.61 8.73"]}, "run_times": ["r²SCAN+rVV10 relaxation of the starting surface in our DFT code, with other functionals' single points (126 atoms): 2,396 s on 16 vCPUs (Intel Xeon).", "r²SCAN+rVV10 relaxations of a gas in our DFT code, with other functionals' single points, 4 runs (2 to 3 atoms): 143 to 800 s each on 8 vCPUs (AMD EPYC).", "relaxations with the treatment undone, on the learned potential PET-MAD-S (1.6): 301 s on 16 vCPUs (Intel Xeon Platinum 8259CL).", "HSE06 single points in our DFT code, from r²SCAN+rVV10's states (126 atoms): 1,237 s on 32 vCPUs (Intel Xeon).", "basin hopping on the learned potentials PET-MAD-XS and PET-MAD-S (1.6), 2 runs (126 atoms): 1,900 to 2,244 s each on 16 vCPUs (AMD EPYC).", "r²SCAN+rVV10 relaxations of a coverage's candidates in our DFT code, with other functionals' single points (126 atoms): 3,810 s on 16 vCPUs (AMD EPYC).", "HSE06 single points in our DFT code, from r²SCAN+rVV10's states (126 atoms): 52 s on one H100."]}